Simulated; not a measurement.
{"material": "amorphous Ca₀.₉La₀.₁O₁.₀₅ on GaN", "family": "amorphous insulators on GaN and silicon carbide", "design": {"channel": "GaN", "host": "Ca", "guest": "La", "share": 0.1, "nitrogen": 0}, "what": "one periodic stack of partly crystallised Ca₀.₉La₀.₁O₁.₀₅ and GaN(0001), with two interfaces", "formula": "Ca50Ga120La6H18N120O68", "method": "Quenched from the melt with the learned potential PET-MAD, and partly relaxed in r²SCAN with the channel's inner planes held. The barriers use this stack's line-up, HSE06 edges for the channel, and dielectric-dependent PBE0 edges for the vibrating glass. The channel is two mirrored halves, whose backs are capped with hydrogen and face each other across a gap.", "check_against_measurements": {"summary": "Barriers for holes were compared with 18 photoemission values from three groups, mostly of simple oxides on GaN. A change of insulator within one group's values was 0.63 eV off, against 1.03 eV for predicting no change, but among the metal oxides alone it was hardly better than predicting no change. Barriers for electrons failed the same check (1.6 eV off, no better than no change), and oxynitrides, the interface's own dipole and the other properties are unchecked.", "properties": {"barrier for holes": {"bar": "missed, with an error in a change of 0.63 eV, where 0.5 was allowed and predicting no change gives 1.03", "least_change_taken_as_resolved": "0.65 eV"}}, "failed": {"barrier for electrons": "an error in a change of 1.63 eV, against a bar of 0.50 and 1.60 for predicting no change"}}, "known_limit": "Against 12 measured cases on GaN and SiC, ten of this method's conduction edges were within about 0.8 eV, as often high as low. MgO's was about 3 eV too low, and that of an oxide of Al and Ti 1.5 eV too high. So a change in the barrier for electrons between insulators was no better than predicting none.", "caveats": ["By our own rule, a cell is partly crystallised if its cations' strongest Bragg peak is over half a perfect crystal's. Glassy ones have 0.15 to 0.4 of it, and some lie between.", "The hybrid's gaps of these glasses can miss those of real films by about 2 eV either way. Silica's is 9.9 eV against a measured 8.9 (Afanas'ev and Stesmans, 2000), and MgO's barriers on GaN are 2.3 eV for holes and 0.1 for electrons, against a measured 1.2 and 2.8 (Supardan and colleagues, 2019)."], "caution": "Some of these results are doubtful; see the notes after them.", "quench_ps": 14.1, "partly_crystallised": true, "strongest_bragg_peak_of_the_cations": 0.76, "barriers_ev": {"electrons": 0.364, "holes": 1.193}, "r2scan_gap_at_one_k_point_ev": 1.809, "largest_force_left_ev_angstrom": 0.04, "structure_from_learned_potential": {"lattice_angstrom": [[9.567, 5.524, 0.0], [-9.567, 5.524, 0.0], [0.0, 0.0, 55.795]], "sites_fractional": [["Ga", 0.0039, 0.4975, 0.5043], ["Ga", 0.157, 0.8281, 0.5053], ["Ga", 0.9981, 0.0078, 0.5055], ["Ga", 0.1711, 0.3368, 0.4949], ["Ga", 0.3334, 0.6809, 0.5051], ["Ga", 0.3354, 0.1558, 0.5057], ["Ga", 0.4827, 0.4889, 0.505], ["Ga", 0.6657, 0.8231, 0.505], ["Ga", 0.5158, 0.007, 0.5046], ["Ga", 0.6656, 0.345, 0.5038], ["Ga", 0.8337, 0.6688, 0.4965], ["Ga", 0.8319, 0.1665, 0.5037], ["N", 0.1631, 0.6668, 0.4919], ["N", 0.334, 0.9903, 0.4929], ["N", 0.1714, 0.1665, 0.4921], ["N", 0.3325, 0.5113, 0.4908], ["N", 0.5065, 0.8351, 0.4921], ["N", 0.4925, 0.3289, 0.4921], ["N", 0.6574, 0.6536, 0.4915], ["N", 0.8283, 0.9964, 0.4924], ["N", 0.673, 0.1808, 0.4914], ["N", 0.8392, 0.5032, 0.4914], ["N", 0.9977, 0.8416, 0.4913], ["N", 0.0001, 0.3316, 0.4903], ["Ga", 0.1667, 0.6669, 0.4571], ["Ga", 0.334, 0.9982, 0.4576], ["Ga", 0.1676, 0.1637, 0.4562], ["Ga", 0.3361, 0.5046, 0.4557], ["Ga", 0.501, 0.834, 0.4572], ["Ga", 0.4986, 0.3323, 0.4571], ["Ga", 0.6635, 0.6654, 0.4561], ["Ga", 0.8324, 0.9992, 0.4573], ["Ga", 0.667, 0.1681, 0.4568], ["Ga", 0.8339, 0.4981, 0.456], ["Ga", 0.0023, 0.8365, 0.4561], ["Ga", 0.9975, 0.333, 0.4555], ["N", 0.0, 0.5, 0.4449], ["N", 0.1667, 0.8333, 0.4449], ["N", 0.0, 0.0, 0.4449], ["N", 0.1667, 0.3333, 0.4449], ["N", 0.3333, 0.6667, 0.4449], ["N", 0.3333, 0.1667, 0.4449], ["N", 0.5, 0.5, 0.4449], ["N", 0.6667, 0.8333, 0.4449], ["N", 0.5, 0.0, 0.4449], ["N", 0.6667, 0.3333, 0.4449], ["N", 0.8333, 0.6667, 0.4449], ["N", 0.8333, 0.1667, 0.4449], ["Ga", 0.0, 0.5, 0.4098], ["Ga", 0.1667, 0.8333, 0.4098], ["Ga", 0.0, 0.0, 0.4098], ["Ga", 0.1667, 0.3333, 0.4098], ["Ga", 0.3333, 0.6667, 0.4098], ["Ga", 0.3333, 0.1667, 0.4098], ["Ga", 0.5, 0.5, 0.4098], ["Ga", 0.6667, 0.8333, 0.4098], ["Ga", 0.5, 0.0, 0.4098], ["Ga", 0.6667, 0.3333, 0.4098], ["Ga", 0.8333, 0.6667, 0.4098], ["Ga", 0.8333, 0.1667, 0.4098], ["N", 0.1667, 0.6667, 0.3983], ["N", 0.3333, 1.0, 0.3983], ["N", 0.1667, 0.1667, 0.3983], ["N", 0.3333, 0.5, 0.3983], ["N", 0.5, 0.8333, 0.3983], ["N", 0.5, 0.3333, 0.3983], ["N", 0.6667, 0.6667, 0.3983], ["N", 0.8333, 1.0, 0.3983], ["N", 0.6667, 0.1667, 0.3983], ["N", 0.8333, 0.5, 0.3983], ["N", 0.0, 0.8333, 0.3983], ["N", 1.0, 0.3333, 0.3983], ["Ga", 0.1667, 0.6667, 0.3632], ["Ga", 0.3333, 1.0, 0.3632], ["Ga", 0.1667, 0.1667, 0.3632], ["Ga", 0.3333, 0.5, 0.3632], ["Ga", 0.5, 0.8333, 0.3632], ["Ga", 0.5, 0.3333, 0.3632], ["Ga", 0.6667, 0.6667, 0.3632], ["Ga", 0.8333, 1.0, 0.3632], ["Ga", 0.6667, 0.1667, 0.3632], ["Ga", 0.8333, 0.5, 0.3632], ["Ga", 0.0, 0.8333, 0.3632], ["Ga", 1.0, 0.3333, 0.3632], ["N", 0.0, 0.5, 0.3518], ["N", 0.1667, 0.8333, 0.3518], ["N", 0.0, 0.0, 0.3518], ["N", 0.1667, 0.3333, 0.3518], ["N", 0.3333, 0.6667, 0.3518], ["N", 0.3333, 0.1667, 0.3518], ["N", 0.5, 0.5, 0.3518], ["N", 0.6667, 0.8333, 0.3518], ["N", 0.5, 0.0, 0.3518], ["N", 0.6667, 0.3333, 0.3518], ["N", 0.8333, 0.6667, 0.3518], ["N", 0.8333, 0.1667, 0.3518], ["Ga", 0.0, 0.5, 0.3167], ["Ga", 0.1667, 0.8333, 0.3167], ["Ga", 0.0, 0.0, 0.3167], ["Ga", 0.1667, 0.3333, 0.3167], ["Ga", 0.3333, 0.6667, 0.3167], ["Ga", 0.3333, 0.1667, 0.3167], ["Ga", 0.5, 0.5, 0.3167], ["Ga", 0.6667, 0.8333, 0.3167], ["Ga", 0.5, 0.0, 0.3167], ["Ga", 0.6667, 0.3333, 0.3167], ["Ga", 0.8333, 0.6667, 0.3167], ["Ga", 0.8333, 0.1667, 0.3167], ["N", 0.1667, 0.6667, 0.3052], ["N", 0.3333, 1.0, 0.3052], ["N", 0.1667, 0.1667, 0.3052], ["N", 0.3333, 0.5, 0.3052], ["N", 0.5, 0.8333, 0.3052], ["N", 0.5, 0.3333, 0.3052], ["N", 0.6667, 0.6667, 0.3052], ["N", 0.8333, 1.0, 0.3052], ["N", 0.6667, 0.1667, 0.3052], ["N", 0.8333, 0.5, 0.3052], ["N", 0.0, 0.8333, 0.3052], ["N", 1.0, 0.3333, 0.3052], ["H", 0.3333, 1.0, 0.2869], ["H", 0.1667, 0.1667, 0.2869], ["H", 0.3333, 0.5, 0.2869], ["H", 0.5, 0.8333, 0.2869], ["H", 0.6667, 0.6667, 0.2869], ["H", 0.6667, 0.1667, 0.2869], ["H", 0.8333, 0.5, 0.2869], ["H", 0.0, 0.8333, 0.2869], ["H", 1.0, 0.3333, 0.2869], ["Ga", 0.0022, 0.5078, 0.9981], ["Ga", 0.1717, 0.8427, 0.9984], ["Ga", 0.9989, 0.9946, 0.0082], ["Ga", 0.1625, 0.3305, 0.9986], ["Ga", 0.3348, 0.66, 0.9985], ["Ga", 0.3376, 0.1685, 0.007], ["Ga", 0.5034, 0.5039, 0.9983], ["Ga", 0.6745, 0.8427, 0.9976], ["Ga", 0.5008, 0.9944, 0.9974], ["Ga", 0.6535, 0.3181, 0.9984], ["Ga", 0.8259, 0.6609, 0.9978], ["Ga", 0.8362, 0.1773, 0.9988], ["N", 0.1719, 0.6747, 0.0102], ["N", 0.339, 0.0019, 0.0118], ["N", 0.1671, 0.1647, 0.0123], ["N", 0.3318, 0.4919, 0.0112], ["N", 0.5025, 0.8304, 0.0104], ["N", 0.5006, 0.3377, 0.0124], ["N", 0.668, 0.6725, 0.0106], ["N", 0.8387, 0.0091, 0.0117], ["N", 0.664, 0.1598, 0.0112], ["N", 0.825, 0.4929, 0.0097], ["N", 0.9969, 0.8258, 0.0115], ["N", 0.0031, 0.3408, 0.0111], ["Ga", 0.1678, 0.667, 0.0455], ["Ga", 0.3346, 0.9976, 0.047], ["Ga", 0.1674, 0.1692, 0.0482], ["Ga", 0.3338, 0.4994, 0.0459], ["Ga", 0.5002, 0.8325, 0.0455], ["Ga", 0.5032, 0.3371, 0.0473], ["Ga", 0.667, 0.6679, 0.0456], ["Ga", 0.8304, 0.0009, 0.0471], ["Ga", 0.6658, 0.1655, 0.046], ["Ga", 0.8323, 0.4986, 0.0453], ["Ga", 0.9994, 0.8286, 0.0471], ["Ga", 0.0003, 0.3349, 0.0459], ["N", 0.0, 0.5, 0.058], ["N", 0.1667, 0.8333, 0.058], ["N", 0.0, 0.0, 0.058], ["N", 0.1667, 0.3333, 0.058], ["N", 0.3333, 0.6667, 0.058], ["N", 0.3333, 0.1667, 0.058], ["N", 0.5, 0.5, 0.058], ["N", 0.6667, 0.8333, 0.058], ["N", 0.5, 0.0, 0.058], ["N", 0.6667, 0.3333, 0.058], ["N", 0.8333, 0.6667, 0.058], ["N", 0.8333, 0.1667, 0.058], ["Ga", 0.0, 0.5, 0.0931], ["Ga", 0.1667, 0.8333, 0.0931], ["Ga", 0.0, 0.0, 0.0931], ["Ga", 0.1667, 0.3333, 0.0931], ["Ga", 0.3333, 0.6667, 0.0931], ["Ga", 0.3333, 0.1667, 0.0931], ["Ga", 0.5, 0.5, 0.0931], ["Ga", 0.6667, 0.8333, 0.0931], ["Ga", 0.5, 0.0, 0.0931], ["Ga", 0.6667, 0.3333, 0.0931], ["Ga", 0.8333, 0.6667, 0.0931], ["Ga", 0.8333, 0.1667, 0.0931], ["N", 0.1667, 0.6667, 0.1046], ["N", 0.3333, 1.0, 0.1046], ["N", 0.1667, 0.1667, 0.1046], ["N", 0.3333, 0.5, 0.1046], ["N", 0.5, 0.8333, 0.1046], ["N", 0.5, 0.3333, 0.1046], ["N", 0.6667, 0.6667, 0.1046], ["N", 0.8333, 1.0, 0.1046], ["N", 0.6667, 0.1667, 0.1046], ["N", 0.8333, 0.5, 0.1046], ["N", 0.0, 0.8333, 0.1046], ["N", 1.0, 0.3333, 0.1046], ["Ga", 0.1667, 0.6667, 0.1396], ["Ga", 0.3333, 1.0, 0.1396], ["Ga", 0.1667, 0.1667, 0.1396], ["Ga", 0.3333, 0.5, 0.1396], ["Ga", 0.5, 0.8333, 0.1396], ["Ga", 0.5, 0.3333, 0.1396], ["Ga", 0.6667, 0.6667, 0.1396], ["Ga", 0.8333, 1.0, 0.1396], ["Ga", 0.6667, 0.1667, 0.1396], ["Ga", 0.8333, 0.5, 0.1396], ["Ga", 0.0, 0.8333, 0.1396], ["Ga", 1.0, 0.3333, 0.1396], ["N", 0.0, 0.5, 0.1511], ["N", 0.1667, 0.8333, 0.1511], ["N", 0.0, 0.0, 0.1511], ["N", 0.1667, 0.3333, 0.1511], ["N", 0.3333, 0.6667, 0.1511], ["N", 0.3333, 0.1667, 0.1511], ["N", 0.5, 0.5, 0.1511], ["N", 0.6667, 0.8333, 0.1511], ["N", 0.5, 0.0, 0.1511], ["N", 0.6667, 0.3333, 0.1511], ["N", 0.8333, 0.6667, 0.1511], ["N", 0.8333, 0.1667, 0.1511], ["Ga", 0.0, 0.5, 0.1862], ["Ga", 0.1667, 0.8333, 0.1862], ["Ga", 0.0, 0.0, 0.1862], ["Ga", 0.1667, 0.3333, 0.1862], ["Ga", 0.3333, 0.6667, 0.1862], ["Ga", 0.3333, 0.1667, 0.1862], ["Ga", 0.5, 0.5, 0.1862], ["Ga", 0.6667, 0.8333, 0.1862], ["Ga", 0.5, 0.0, 0.1862], ["Ga", 0.6667, 0.3333, 0.1862], ["Ga", 0.8333, 0.6667, 0.1862], ["Ga", 0.8333, 0.1667, 0.1862], ["N", 0.1667, 0.6667, 0.1977], ["N", 0.3333, 1.0, 0.1977], ["N", 0.1667, 0.1667, 0.1977], ["N", 0.3333, 0.5, 0.1977], ["N", 0.5, 0.8333, 0.1977], ["N", 0.5, 0.3333, 0.1977], ["N", 0.6667, 0.6667, 0.1977], ["N", 0.8333, 1.0, 0.1977], ["N", 0.6667, 0.1667, 0.1977], ["N", 0.8333, 0.5, 0.1977], ["N", 0.0, 0.8333, 0.1977], ["N", 1.0, 0.3333, 0.1977], ["H", 0.3333, 1.0, 0.2159], ["H", 0.1667, 0.1667, 0.2159], ["H", 0.3333, 0.5, 0.2159], ["H", 0.5, 0.8333, 0.2159], ["H", 0.6667, 0.6667, 0.2159], ["H", 0.6667, 0.1667, 0.2159], ["H", 0.8333, 0.5, 0.2159], ["H", 0.0, 0.8333, 0.2159], ["H", 1.0, 0.3333, 0.2159], ["Ca", 0.5445, 0.8061, 0.843], ["La", 0.1085, 0.2984, 0.5548], ["O", 0.7828, 0.9768, 0.6345], ["O", 0.7258, 0.0049, 0.8565], ["O", 0.9016, 0.8539, 0.5864], ["Ca", 0.0289, 0.7811, 0.61], ["O", 0.0939, 0.2453, 0.8093], ["Ca", 0.4313, 0.92, 0.892], ["O", 0.0148, 0.755, 0.67], ["O", 0.1298, 0.6307, 0.633], ["Ca", 0.4483, 0.5975, 0.8933], ["Ca", 0.4477, 0.634, 0.7005], ["O", 0.6797, 0.4093, 0.8582], ["Ca", 0.3253, 0.4317, 0.9473], ["Ca", 0.3626, 0.0856, 0.6135], ["O", 0.3354, 0.6157, 0.9671], ["Ca", 0.3417, 0.418, 0.6055], ["O", 0.3393, 0.7232, 0.5372], ["O", 0.906, 0.514, 0.9174], ["O", 0.4002, 0.4475, 0.5352], ["O", 0.1246, 0.3092, 0.6329], ["O", 0.3609, 0.393, 0.8697], ["O", 0.9171, 0.2047, 0.5842], ["O", 0.5565, 0.8193, 0.9162], ["O", 0.3528, 0.7227, 0.6773], ["O", 0.5714, 0.1943, 0.5866], ["O", 0.6745, 0.4033, 0.5357], ["Ca", 0.7899, 0.645, 0.5605], ["Ca", 0.6706, 0.4182, 0.6089], ["Ca", 0.3203, 0.6821, 0.7985], ["Ca", 0.4348, 0.9612, 0.5604], ["O", 0.3785, 0.2266, 0.8031], ["O", 0.337, 0.018, 0.8653], ["Ca", 0.554, 0.8378, 0.6548], ["Ca", 0.2263, 0.208, 0.6546], ["O", 0.5977, 0.0436, 0.5345], ["Ca", 0.9286, 0.4653, 0.8456], ["O", 0.8444, 0.194, 0.9663], ["La", 0.4595, 0.2587, 0.8913], ["Ca", 0.6865, 0.7534, 0.608], ["O", 0.2189, 0.2138, 0.5807], ["Ca", 0.5479, 0.5018, 0.8455], ["O", 0.1373, 0.279, 0.9668], ["Ca", 0.3778, 0.0827, 0.9472], ["O", 0.0137, 0.6617, 0.8668], ["Ca", 0.9145, 0.1856, 0.6538], ["La", 0.7991, 0.5984, 0.888], ["O", 0.5835, 0.4899, 0.9137], ["Ca", 0.7843, 0.981, 0.5564], ["Ca", 0.1652, 0.1245, 0.7888], ["O", 0.727, 0.8913, 0.9661], ["Ca", 0.9512, 0.0713, 0.9535], ["O", 0.0317, 0.1162, 0.6807], ["Ca", 0.1226, 0.5815, 0.8938], ["Ca", 0.0171, 0.0828, 0.6067], ["O", 0.0159, 0.0525, 0.873], ["Ca", 0.0145, 0.4193, 0.6084], ["La", 0.7832, 0.3023, 0.5576], ["O", 0.8344, 0.3233, 0.6362], ["O", 0.2182, 0.4754, 0.9162], ["O", 0.4469, 0.5902, 0.8193], ["Ca", 0.4446, 0.1011, 0.8292], ["Ca", 0.8914, 0.8604, 0.6666], ["O", 0.4506, 0.6306, 0.6308], ["O", 0.2251, 0.5156, 0.5823], ["Ca", 0.6662, 0.0639, 0.9413], ["Ca", 0.6653, 0.7083, 0.9437], ["O", 0.0882, 0.7926, 0.536], ["Ca", 0.6841, 0.4417, 0.9462], ["O", 0.9006, 0.8069, 0.9126], ["O", 0.1775, 0.9064, 0.9676], ["O", 0.3432, 0.6987, 0.8681], ["O", 0.1289, 0.5741, 0.8213], ["Ca", 0.133, 0.6508, 0.5591], ["Ca", 0.9095, 0.5516, 0.6524], ["O", 0.0063, 0.4662, 0.5364], ["O", 0.822, 0.665, 0.9648], ["Ca", 0.6652, 0.0731, 0.6108], ["La", 0.7929, 0.9368, 0.8911], ["Ca", 0.1555, 0.2413, 0.7123], ["O", 0.5805, 0.2557, 0.9683], ["O", 0.4463, 0.9465, 0.6325], ["O", 0.9048, 0.1343, 0.9192], ["O", 0.4394, 0.3199, 0.6312], ["Ca", 0.2209, 0.7756, 0.8456], ["Ca", 0.2342, 0.4677, 0.8433], ["Ca", 0.1396, 0.9817, 0.5592], ["O", 0.5234, 0.1168, 0.9153], ["O", 0.0133, 0.0467, 0.5376], ["O", 0.1343, 0.2109, 0.7532], ["O", 0.2611, 0.157, 0.9137], ["Ca", 0.9519, 0.1511, 0.8446], ["O", 0.1418, 0.004, 0.63], ["Ca", 0.3672, 0.7692, 0.9415], ["O", 0.3211, 0.4148, 0.6846], ["Ca", 0.9962, 0.3737, 0.9417], ["Ca", 0.2332, 0.8216, 0.6598], ["O", 0.4726, 0.9598, 0.9651], ["Ca", 0.4634, 0.3187, 0.5582], ["Ca", 0.4703, 0.6511, 0.5577], ["O", 0.4082, 0.8869, 0.8198], ["O", 0.6812, 0.7764, 0.5366], ["O", 0.5832, 0.5394, 0.5831], ["Ca", 0.247, 0.5276, 0.6543], ["O", 0.0355, 0.3616, 0.8642], ["O", 0.0099, 0.5386, 0.966], ["Ca", 0.0879, 0.3515, 0.7761], ["O", 0.2261, 0.8038, 0.9141], ["O", 0.7645, 0.6162, 0.6334], ["Ca", 0.1283, 0.2604, 0.8949], ["O", 0.5282, 0.5013, 0.9659], ["Ca", 0.5553, 0.5296, 0.654], ["Ca", 0.4004, 0.4351, 0.7907], ["La", 0.0225, 0.7234, 0.9418], ["O", 0.6384, 0.7243, 0.6781], ["O", 0.5688, 0.8675, 0.5851], ["O", 0.3416, 0.1194, 0.5378], ["O", 0.2357, 0.8637, 0.5865], ["O", 0.8772, 0.1885, 0.5354], ["O", 0.8861, 0.5212, 0.5834], ["Ca", 0.1318, 0.952, 0.8906], ["O", 0.6501, 0.6946, 0.8688], ["Ca", 0.346, 0.7503, 0.6075], ["O", 0.2925, 0.5253, 0.7708]]}, "structure_after_r2scan": {"lattice_angstrom": [[9.567, 5.524, 0.0], [-9.567, 5.524, 0.0], [0.0, 0.0, 55.795]], "sites_fractional": [["Ga", 0.0015, 0.4933, 0.5044], ["Ga", 0.1545, 0.8242, 0.5051], ["Ga", 0.9973, 0.0047, 0.5048], ["Ga", 0.1721, 0.3373, 0.4948], ["Ga", 0.3333, 0.6797, 0.505], ["Ga", 0.331, 0.1542, 0.5048], ["Ga", 0.4829, 0.4873, 0.5046], ["Ga", 0.6642, 0.8214, 0.5045], ["Ga", 0.5118, 0.0096, 0.5046], ["Ga", 0.6649, 0.3428, 0.5038], ["Ga", 0.834, 0.6679, 0.497], ["Ga", 0.8323, 0.1624, 0.5029], ["N", 0.1619, 0.6632, 0.492], ["N", 0.331, 0.9885, 0.4925], ["N", 0.1691, 0.166, 0.4916], ["N", 0.3336, 0.5115, 0.4907], ["N", 0.5057, 0.8373, 0.4925], ["N", 0.4925, 0.3272, 0.492], ["N", 0.6577, 0.6525, 0.4914], ["N", 0.8278, 0.9928, 0.4918], ["N", 0.6736, 0.1791, 0.4914], ["N", 0.8383, 0.5016, 0.4916], ["N", 0.998, 0.8397, 0.4911], ["N", 0.9996, 0.3289, 0.4903], ["Ga", 0.1665, 0.6665, 0.4572], ["Ga", 0.3335, 0.9976, 0.4575], ["Ga", 0.1673, 0.1638, 0.456], ["Ga", 0.3363, 0.5049, 0.4557], ["Ga", 0.501, 0.8346, 0.4574], ["Ga", 0.4988, 0.3322, 0.457], ["Ga", 0.6638, 0.6652, 0.4561], ["Ga", 0.8323, 0.9986, 0.457], ["Ga", 0.6671, 0.1681, 0.4567], ["Ga", 0.8339, 0.4982, 0.4561], ["Ga", 0.0021, 0.8361, 0.456], ["Ga", 0.9975, 0.3328, 0.4555], ["N", 0.0, 0.5, 0.4449], ["N", 0.1667, 0.8333, 0.4449], ["N", 0.0, 0.0, 0.4449], ["N", 0.1667, 0.3333, 0.4449], ["N", 0.3333, 0.6667, 0.4449], ["N", 0.3333, 0.1667, 0.4449], ["N", 0.5, 0.5, 0.4449], ["N", 0.6667, 0.8333, 0.4449], ["N", 0.5, 0.0, 0.4449], ["N", 0.6667, 0.3333, 0.4449], ["N", 0.8333, 0.6667, 0.4449], ["N", 0.8333, 0.1667, 0.4449], ["Ga", 0.0, 0.5, 0.4098], ["Ga", 0.1667, 0.8333, 0.4098], ["Ga", 0.0, 0.0, 0.4098], ["Ga", 0.1667, 0.3333, 0.4098], ["Ga", 0.3333, 0.6667, 0.4098], ["Ga", 0.3333, 0.1667, 0.4098], ["Ga", 0.5, 0.5, 0.4098], ["Ga", 0.6667, 0.8333, 0.4098], ["Ga", 0.5, 0.0, 0.4098], ["Ga", 0.6667, 0.3333, 0.4098], ["Ga", 0.8333, 0.6667, 0.4098], ["Ga", 0.8333, 0.1667, 0.4098], ["N", 0.1667, 0.6667, 0.3983], ["N", 0.3333, 1.0, 0.3983], ["N", 0.1667, 0.1667, 0.3983], ["N", 0.3333, 0.5, 0.3983], ["N", 0.5, 0.8333, 0.3983], ["N", 0.5, 0.3333, 0.3983], ["N", 0.6667, 0.6667, 0.3983], ["N", 0.8333, 1.0, 0.3983], ["N", 0.6667, 0.1667, 0.3983], ["N", 0.8333, 0.5, 0.3983], ["N", 0.0, 0.8333, 0.3983], ["N", 1.0, 0.3333, 0.3983], ["Ga", 0.1667, 0.6667, 0.3632], ["Ga", 0.3333, 1.0, 0.3632], ["Ga", 0.1667, 0.1667, 0.3632], ["Ga", 0.3333, 0.5, 0.3632], ["Ga", 0.5, 0.8333, 0.3632], ["Ga", 0.5, 0.3333, 0.3632], ["Ga", 0.6667, 0.6667, 0.3632], ["Ga", 0.8333, 1.0, 0.3632], ["Ga", 0.6667, 0.1667, 0.3632], ["Ga", 0.8333, 0.5, 0.3632], ["Ga", 0.0, 0.8333, 0.3632], ["Ga", 1.0, 0.3333, 0.3632], ["N", 0.0, 0.5, 0.3518], ["N", 0.1667, 0.8333, 0.3518], ["N", 0.0, 0.0, 0.3518], ["N", 0.1667, 0.3333, 0.3518], ["N", 0.3333, 0.6667, 0.3518], ["N", 0.3333, 0.1667, 0.3518], ["N", 0.5, 0.5, 0.3518], ["N", 0.6667, 0.8333, 0.3518], ["N", 0.5, 0.0, 0.3518], ["N", 0.6667, 0.3333, 0.3518], ["N", 0.8333, 0.6667, 0.3518], ["N", 0.8333, 0.1667, 0.3518], ["Ga", 0.0, 0.5, 0.3167], ["Ga", 0.1667, 0.8333, 0.3167], ["Ga", 0.0, 0.0, 0.3167], ["Ga", 0.1667, 0.3333, 0.3167], ["Ga", 0.3333, 0.6667, 0.3167], ["Ga", 0.3333, 0.1667, 0.3167], ["Ga", 0.5, 0.5, 0.3167], ["Ga", 0.6667, 0.8333, 0.3167], ["Ga", 0.5, 0.0, 0.3167], ["Ga", 0.6667, 0.3333, 0.3167], ["Ga", 0.8333, 0.6667, 0.3167], ["Ga", 0.8333, 0.1667, 0.3167], ["N", 0.1667, 0.6667, 0.3052], ["N", 0.3333, 1.0, 0.3052], ["N", 0.1667, 0.1667, 0.3052], ["N", 0.3333, 0.5, 0.3052], ["N", 0.5, 0.8333, 0.3052], ["N", 0.5, 0.3333, 0.3052], ["N", 0.6667, 0.6667, 0.3052], ["N", 0.8333, 1.0, 0.3052], ["N", 0.6667, 0.1667, 0.3052], ["N", 0.8333, 0.5, 0.3052], ["N", 0.0, 0.8333, 0.3052], ["N", 1.0, 0.3333, 0.3052], ["H", 0.3333, 1.0, 0.2869], ["H", 0.1667, 0.1667, 0.2869], ["H", 0.3333, 0.5, 0.2869], ["H", 0.5, 0.8333, 0.2869], ["H", 0.6667, 0.6667, 0.2869], ["H", 0.6667, 0.1667, 0.2869], ["H", 0.8333, 0.5, 0.2869], ["H", 0.0, 0.8333, 0.2869], ["H", 1.0, 0.3333, 0.2869], ["Ga", 0.0075, 0.5159, 0.9981], ["Ga", 0.169, 0.8463, 0.9991], ["Ga", 0.0009, 0.9945, 0.0062], ["Ga", 0.1606, 0.3318, 0.9982], ["Ga", 0.3456, 0.665, 0.998], ["Ga", 0.336, 0.1683, 0.0065], ["Ga", 0.4963, 0.4955, 0.9983], ["Ga", 0.6775, 0.847, 0.9988], ["Ga", 0.4963, 0.9957, 0.9981], ["Ga", 0.6616, 0.3217, 0.9981], ["Ga", 0.8195, 0.6577, 0.9988], ["Ga", 0.8363, 0.177, 0.9993], ["N", 0.1794, 0.6802, 0.0098], ["N", 0.3361, 0.0021, 0.0125], ["N", 0.1666, 0.1667, 0.0118], ["N", 0.3294, 0.4924, 0.0111], ["N", 0.5056, 0.8357, 0.0108], ["N", 0.5031, 0.3345, 0.0121], ["N", 0.661, 0.6687, 0.0107], ["N", 0.8425, 0.0115, 0.0123], ["N", 0.6633, 0.1595, 0.0115], ["N", 0.8295, 0.4958, 0.0101], ["N", 0.9919, 0.8231, 0.012], ["N", 0.0032, 0.3447, 0.0109], ["Ga", 0.1692, 0.668, 0.0453], ["Ga", 0.3344, 0.9982, 0.0472], ["Ga", 0.1666, 0.1689, 0.0476], ["Ga", 0.333, 0.4994, 0.0458], ["Ga", 0.5005, 0.8335, 0.0456], ["Ga", 0.5034, 0.3364, 0.047], ["Ga", 0.6656, 0.6672, 0.0456], ["Ga", 0.832, 0.0015, 0.0471], ["Ga", 0.6657, 0.1654, 0.0459], ["Ga", 0.833, 0.4989, 0.0454], ["Ga", 0.9985, 0.8292, 0.0471], ["Ga", 0.0004, 0.3356, 0.0457], ["N", 0.0, 0.5, 0.058], ["N", 0.1667, 0.8333, 0.058], ["N", 0.0, 0.0, 0.058], ["N", 0.1667, 0.3333, 0.058], ["N", 0.3333, 0.6667, 0.058], ["N", 0.3333, 0.1667, 0.058], ["N", 0.5, 0.5, 0.058], ["N", 0.6667, 0.8333, 0.058], ["N", 0.5, 0.0, 0.058], ["N", 0.6667, 0.3333, 0.058], ["N", 0.8333, 0.6667, 0.058], ["N", 0.8333, 0.1667, 0.058], ["Ga", 0.0, 0.5, 0.0931], ["Ga", 0.1667, 0.8333, 0.0931], ["Ga", 0.0, 0.0, 0.0931], ["Ga", 0.1667, 0.3333, 0.0931], ["Ga", 0.3333, 0.6667, 0.0931], ["Ga", 0.3333, 0.1667, 0.0931], ["Ga", 0.5, 0.5, 0.0931], ["Ga", 0.6667, 0.8333, 0.0931], ["Ga", 0.5, 0.0, 0.0931], ["Ga", 0.6667, 0.3333, 0.0931], ["Ga", 0.8333, 0.6667, 0.0931], ["Ga", 0.8333, 0.1667, 0.0931], ["N", 0.1667, 0.6667, 0.1046], ["N", 0.3333, 1.0, 0.1046], ["N", 0.1667, 0.1667, 0.1046], ["N", 0.3333, 0.5, 0.1046], ["N", 0.5, 0.8333, 0.1046], ["N", 0.5, 0.3333, 0.1046], ["N", 0.6667, 0.6667, 0.1046], ["N", 0.8333, 1.0, 0.1046], ["N", 0.6667, 0.1667, 0.1046], ["N", 0.8333, 0.5, 0.1046], ["N", 0.0, 0.8333, 0.1046], ["N", 1.0, 0.3333, 0.1046], ["Ga", 0.1667, 0.6667, 0.1396], ["Ga", 0.3333, 1.0, 0.1396], ["Ga", 0.1667, 0.1667, 0.1396], ["Ga", 0.3333, 0.5, 0.1396], ["Ga", 0.5, 0.8333, 0.1396], ["Ga", 0.5, 0.3333, 0.1396], ["Ga", 0.6667, 0.6667, 0.1396], ["Ga", 0.8333, 1.0, 0.1396], ["Ga", 0.6667, 0.1667, 0.1396], ["Ga", 0.8333, 0.5, 0.1396], ["Ga", 0.0, 0.8333, 0.1396], ["Ga", 1.0, 0.3333, 0.1396], ["N", 0.0, 0.5, 0.1511], ["N", 0.1667, 0.8333, 0.1511], ["N", 0.0, 0.0, 0.1511], ["N", 0.1667, 0.3333, 0.1511], ["N", 0.3333, 0.6667, 0.1511], ["N", 0.3333, 0.1667, 0.1511], ["N", 0.5, 0.5, 0.1511], ["N", 0.6667, 0.8333, 0.1511], ["N", 0.5, 0.0, 0.1511], ["N", 0.6667, 0.3333, 0.1511], ["N", 0.8333, 0.6667, 0.1511], ["N", 0.8333, 0.1667, 0.1511], ["Ga", 0.0, 0.5, 0.1862], ["Ga", 0.1667, 0.8333, 0.1862], ["Ga", 0.0, 0.0, 0.1862], ["Ga", 0.1667, 0.3333, 0.1862], ["Ga", 0.3333, 0.6667, 0.1862], ["Ga", 0.3333, 0.1667, 0.1862], ["Ga", 0.5, 0.5, 0.1862], ["Ga", 0.6667, 0.8333, 0.1862], ["Ga", 0.5, 0.0, 0.1862], ["Ga", 0.6667, 0.3333, 0.1862], ["Ga", 0.8333, 0.6667, 0.1862], ["Ga", 0.8333, 0.1667, 0.1862], ["N", 0.1667, 0.6667, 0.1977], ["N", 0.3333, 1.0, 0.1977], ["N", 0.1667, 0.1667, 0.1977], ["N", 0.3333, 0.5, 0.1977], ["N", 0.5, 0.8333, 0.1977], ["N", 0.5, 0.3333, 0.1977], ["N", 0.6667, 0.6667, 0.1977], ["N", 0.8333, 1.0, 0.1977], ["N", 0.6667, 0.1667, 0.1977], ["N", 0.8333, 0.5, 0.1977], ["N", 0.0, 0.8333, 0.1977], ["N", 1.0, 0.3333, 0.1977], ["H", 0.3333, 1.0, 0.2159], ["H", 0.1667, 0.1667, 0.2159], ["H", 0.3333, 0.5, 0.2159], ["H", 0.5, 0.8333, 0.2159], ["H", 0.6667, 0.6667, 0.2159], ["H", 0.6667, 0.1667, 0.2159], ["H", 0.8333, 0.5, 0.2159], ["H", 0.0, 0.8333, 0.2159], ["H", 1.0, 0.3333, 0.2159], ["Ca", 0.5276, 0.846, 0.8439], ["La", 0.1011, 0.2854, 0.5541], ["O", 0.7685, 0.9521, 0.634], ["O", 0.7203, 0.0397, 0.8554], ["O", 0.8938, 0.8413, 0.585], ["Ca", 0.0224, 0.7645, 0.6087], ["O", 0.0757, 0.248, 0.803], ["Ca", 0.4201, 0.9564, 0.8946], ["O", 0.0064, 0.7367, 0.6689], ["O", 0.1215, 0.6122, 0.6321], ["Ca", 0.4402, 0.6394, 0.8958], ["Ca", 0.4333, 0.6084, 0.6996], ["O", 0.6666, 0.4544, 0.8609], ["Ca", 0.3178, 0.416, 0.9432], ["Ca", 0.3568, 0.0644, 0.6126], ["O", 0.3939, 0.6458, 0.967], ["Ca", 0.334, 0.4007, 0.6045], ["O", 0.3374, 0.7155, 0.5376], ["O", 0.8873, 0.5524, 0.9182], ["O", 0.3983, 0.4412, 0.5347], ["O", 0.115, 0.2877, 0.6314], ["O", 0.3482, 0.4345, 0.871], ["O", 0.9105, 0.1872, 0.5837], ["O", 0.5373, 0.8595, 0.9164], ["O", 0.3396, 0.6987, 0.6767], ["O", 0.5687, 0.1759, 0.5878], ["O", 0.6739, 0.3982, 0.5361], ["Ca", 0.7862, 0.6196, 0.5605], ["Ca", 0.6616, 0.3995, 0.6084], ["Ca", 0.2874, 0.6992, 0.8004], ["Ca", 0.4308, 0.9276, 0.561], ["O", 0.3438, 0.2252, 0.8023], ["O", 0.3248, 0.0552, 0.867], ["Ca", 0.5417, 0.814, 0.6542], ["Ca", 0.2167, 0.186, 0.6526], ["O", 0.5762, 0.0618, 0.5353], ["Ca", 0.911, 0.4965, 0.8491], ["O", 0.8436, 0.1951, 0.967], ["La", 0.4465, 0.2938, 0.8909], ["Ca", 0.6784, 0.7345, 0.6075], ["O", 0.2111, 0.2014, 0.5801], ["Ca", 0.538, 0.5486, 0.8474], ["O", 0.1332, 0.2915, 0.966], ["Ca", 0.3392, 0.075, 0.9447], ["O", 0.0013, 0.6984, 0.8703], ["Ca", 0.9044, 0.1635, 0.6522], ["La", 0.7863, 0.6428, 0.8902], ["O", 0.5597, 0.5228, 0.9153], ["Ca", 0.7998, 0.9621, 0.5574], ["Ca", 0.1462, 0.1224, 0.7832], ["O", 0.7368, 0.8935, 0.9677], ["Ca", 0.9394, 0.0744, 0.9508], ["O", 0.0172, 0.0895, 0.6778], ["Ca", 0.108, 0.6251, 0.8979], ["Ca", 0.0156, 0.071, 0.6056], ["O", 0.0041, 0.0869, 0.873], ["Ca", 0.0034, 0.4012, 0.6074], ["La", 0.7635, 0.2719, 0.5566], ["O", 0.8294, 0.3077, 0.6364], ["O", 0.2093, 0.5116, 0.9182], ["O", 0.4152, 0.6175, 0.8228], ["Ca", 0.4175, 0.1234, 0.8288], ["Ca", 0.8782, 0.8376, 0.6651], ["O", 0.4391, 0.6093, 0.6302], ["O", 0.2173, 0.5019, 0.5821], ["Ca", 0.6483, 0.1031, 0.9445], ["Ca", 0.6159, 0.694, 0.95], ["O", 0.0791, 0.7766, 0.5355], ["Ca", 0.6658, 0.4413, 0.9439], ["O", 0.905, 0.8554, 0.9143], ["O", 0.1561, 0.9323, 0.9706], ["O", 0.3251, 0.7388, 0.8714], ["O", 0.1098, 0.6138, 0.826], ["Ca", 0.1243, 0.6346, 0.5586], ["Ca", 0.9014, 0.5349, 0.651], ["O", 0.9996, 0.4488, 0.5362], ["O", 0.7951, 0.6495, 0.9659], ["Ca", 0.6539, 0.0493, 0.6104], ["La", 0.7805, 0.9783, 0.8916], ["Ca", 0.1425, 0.2182, 0.7087], ["O", 0.6203, 0.2684, 0.967], ["O", 0.4354, 0.9235, 0.6322], ["O", 0.9042, 0.1718, 0.9187], ["O", 0.4311, 0.3005, 0.6302], ["Ca", 0.2026, 0.8144, 0.8482], ["Ca", 0.2278, 0.5295, 0.8498], ["Ca", 0.1374, 0.9693, 0.5582], ["O", 0.5123, 0.163, 0.9165], ["O", 0.0101, 0.0344, 0.5372], ["O", 0.1122, 0.2067, 0.748], ["O", 0.2508, 0.1995, 0.9159], ["Ca", 0.9452, 0.1797, 0.8429], ["O", 0.1355, 0.9858, 0.6282], ["Ca", 0.3468, 0.7698, 0.9431], ["O", 0.3077, 0.393, 0.6827], ["Ca", 0.9981, 0.383, 0.9443], ["Ca", 0.2236, 0.8, 0.6589], ["O", 0.4496, 0.9659, 0.9659], ["Ca", 0.4559, 0.3075, 0.557], ["Ca", 0.4681, 0.6383, 0.5574], ["O", 0.3865, 0.9115, 0.8211], ["O", 0.6719, 0.7721, 0.536], ["O", 0.5756, 0.5217, 0.5828], ["Ca", 0.2345, 0.5044, 0.6532], ["O", 0.0175, 0.3841, 0.8644], ["O", 0.0339, 0.5684, 0.9662], ["Ca", 0.0589, 0.3441, 0.7694], ["O", 0.2212, 0.8518, 0.9189], ["O", 0.755, 0.6009, 0.6329], ["Ca", 0.1099, 0.2955, 0.8942], ["O", 0.4997, 0.4636, 0.9664], ["Ca", 0.5436, 0.5085, 0.6531], ["Ca", 0.3212, 0.4217, 0.7998], ["La", 0.0005, 0.7458, 0.9445], ["O", 0.6246, 0.7, 0.6777], ["O", 0.5582, 0.8457, 0.585], ["O", 0.3234, 0.117, 0.5366], ["O", 0.2298, 0.8466, 0.5858], ["O", 0.8625, 0.1644, 0.5351], ["O", 0.8809, 0.5109, 0.5842], ["Ca", 0.116, 0.9898, 0.8922], ["O", 0.6358, 0.7362, 0.8707], ["Ca", 0.3329, 0.7251, 0.6072], ["O", 0.2508, 0.5294, 0.7743]]}, "definitions": "The barrier for holes is the channel's valence edge less the insulator's, and that for electrons is the insulator's conduction edge less the channel's. By our own rule, the glass's valence edge passes over one filled level for every 20 anions, which in oxides usually puts it 0.2 to 0.7 eV under the highest, and with nitrogen can put it further. Its conduction edge passes over up to as many empty levels that are spread over fewer than ten atoms.", "notes_on_the_results": {"caveats": ["Half or more of this design's stacks partly crystallised, so its mean barriers aren't those of a wholly amorphous insulator."]}, "run_times": ["r²SCAN and HSE06 on the channel's crystal (4 atoms): 11 s on 16 vCPUs (Intel Xeon).", "melt, quench and vibrations of the glass with PET-MAD, 6 runs (115 atoms): 1,669 to 2,412 s each on 4 vCPUs (AMD EPYC).", "r²SCAN relaxation of the glass in the DFT code, 6 runs (115 atoms): 158 to 982 s each on 16 vCPUs (Intel Xeon).", "levels of the glass in the DFT code, once with HSE06 and twice with dielectric-dependent PBE0, 6 runs (115 atoms): 371 to 755 s each on 16 vCPUs (AMD EPYC, Intel Xeon).", "melt and quench of the insulator on the channel with PET-MAD, 10 runs (292 atoms): 923 to 1,870 s each on 16 vCPUs (AMD EPYC, Intel Xeon).", "r²SCAN relaxation of the stack in the DFT code, 10 runs (382 atoms): 639 to 1,690 s each on 16 vCPUs (Intel Xeon)."]}